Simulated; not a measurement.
{"formula": "V8CrAl2", "space_group": "C2/m", "property": "magnetic ground state among collinear orders", "method": {"name": "r²SCAN", "program": "dft", "known_error": "On metals of V to Ni other than oxides and halides in our tests, it told rightly whether a magnet has a net moment or is an antiferromagnet in 82 of 96, made strong magnets' net moments 14% too large on average, and gave moments to 13 of 22 that have no magnetic order. Its competing phases and elements may have used any of our builds. Put on one zero, their energies agreed within 0.13 meV per atom in nine of ten, but about one magnetic run in fifty ended in another state."}, "notes": ["The moments are spins alone, and a site's is that within a sphere whose radius is about 0.4 of its atom's shortest bond.", "A label such as V1 counts that element's sites, in the structure's order.", "r²SCAN puts the magnetic metals Cr, Fe and Co too low in energy beside many of their compounds, so one that has been made can seem unstable, most of all where that element is among its competing phases.", "Plain r²SCAN's moments in the antiferromagnetic metals that we tested were about right where the measured ones are large, but 1 to 2 μB too high where those are about 2 μB or less. Plain r²SCAN also gives moments, small or large, to many metals that have no magnetic order."], "caution": "Some of these results are doubtful; see the notes after them.", "structure": {"cell": {"a": 12.859, "b": 4.823, "c": 4.911, "beta": 99}, "sites": [["V", "4i", 0.0956, 0, 0.5434], ["V", "4i", 0.4989, 0, 0.7339], ["V", "8j", 0.1599, 0.2506, 0.0613], ["Cr", "2a", 0, 0, 0], ["Al", "4i", 0.3062, 0, 0.4307]], "relaxed_in": "r²SCAN", "starting_structure": "a calculated one from the Alexandria database"}, "values": {"magnetic_order": "antiferromagnetic", "kind_of_order_is_decided_in_this_method": true, "net_moment_μB_per_formula_unit": 0.0, "site_moments_μB": {"V1": [0.83, -0.83], "V2": [0.63, -0.63], "V3": [0.06, -0.06], "Cr": [0.37, -0.37]}, "list_of_orders": [{"order": "the ground state's order (spins opposed in all of the Cr–V1 pairs at 2.72 Å and all of the V1–V1 pairs at 4.72 Å)", "energy_meV_per_magnetic_atom": -1.0}, {"order": "spins opposed in all of the Cr–V1 pairs at 2.72 Å and none of the V1–V1 pairs at 4.72 Å", "energy_meV_per_magnetic_atom": 0}, {"order": "no moments", "energy_meV_per_magnetic_atom": 24}]}, "ground_state": {"method": "r²SCAN", "program": "dft", "energy_above_hull_meV_per_atom": 149}, "notes_on_the_results": {"notes": ["By their coarse meshes of k-points, the list's energies can be several meV off.", "Spins are parallel out to 2.61 Å, and opposed in all of the V1–V2 pairs at 2.94 Å. The spins form alternating (010) layers, 2.4 Å apart.", "This is the lowest state found from 20 collinear starts. The list's distances and energies, per magnetic atom, are from rougher runs with fewer k-points, on the structure relaxed from parallel spins. With the two compared states relaxed and with the full k-points, this state lies 1.1 meV per magnetic atom below the state that parallel spins led to. Some spins of a parallel start turned over by themselves, so there is no relaxed parallel state to compare with. The atoms that count as magnetic here are half of the V."]}}